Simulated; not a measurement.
{"formula": "BaSrGeS4", "space_group": "P2_1/m", "property": "band gap under pressure", "method": {"name": "r²SCAN+rVV10, from cells of slightly less and more volume with the shape and atoms relaxed, at 0 K", "program": "dft", "known_error": "In our tests of r²SCAN on nine mostly stiff crystals without moments, the gap's dE/d ln V was on average 1.0 eV from the measured one and its dE/dP 7 meV per GPa, though a soft crystal's error per GPa can be many times that."}, "notes": ["The remaining notes are on the crystal's structure and ground state.", "The gap in r²SCAN+rVV10 is typically 20 to 30% too narrow, by our tests."], "caution": "Some of these results are doubtful; see the notes after them.", "structure": {"cell": {"a": 6.724, "b": 6.733, "c": 8.546, "beta": 108.42}, "sites": [["Ba", "2e", 0.2244, 0.25, 0.4287], ["Sr", "2e", 0.2756, 0.25, 0.9479], ["Ge", "2e", 0.7166, 0.25, 0.8045], ["S", "2e", 0.898, 0.25, 0.0686], ["S", "2e", 0.9101, 0.25, 0.6371], ["S", "4f", 0.4998, 0.0051, 0.2503]], "relaxed_in": "r²SCAN+rVV10", "starting_structure": "a calculated one from the Alexandria database"}, "values": {"gap_slope_with_pressure_meV_per_GPa": -23.4, "gap_slope_with_log_volume_eV": 0.88, "least_direct_gap_slope_with_log_volume_eV": null, "hydrostatic_bulk_modulus_GPa": 37.6}, "ground_state": {"method": "r²SCAN+rVV10", "program": "dft", "energy_above_hull_meV_per_atom": 0, "band_gap_eV": 2.91, "magnetic_order": "none"}, "notes_on_the_results": {"notes": ["With 2% less and more volume (steps of 0.02 in ln V), and the shape and atoms relaxed, the pressure changes by +0.79 and −0.72 GPa, which is a bulk modulus of 37.6 GPa. Each 1% of volume changes a by 0.42%, b by 0.36% and c by 0.18%, and the angles too.", "The r²SCAN+rVV10 gap changes by −22 meV when squeezed and by +14 meV when stretched, so dE/d ln V is 0.88 eV and dE/dP is −23.4 meV per GPa. The two sides differ, so that slope is rough.", "The least direct gap changes by −15 meV when squeezed and by +6 meV when stretched. Those make no single slope. The squeezed side alone gives a dE/d ln V of 0.76 eV and the stretched side 0.31, and neither counts as a result.", "A slope of under 1 eV in the volume is within the method's error, so even its sign is unsure."]}, "run_times": {"this_property": ["r²SCAN+rVV10 relaxation in a fixed cell, 9 runs (14 atoms, 96 k-points): from 15 s (3 steps) to 27 s (5 steps) on 16 vCPUs (AMD EPYC), summing to 3.2 min.", "r²SCAN+rVV10 single point with band energies, 3 runs (14 atoms, 24 k-points, bands at 49 k-points): 11 to 13 s each on 16 vCPUs (AMD EPYC), summing to 35 s.", "Together these used 60 vCPU-minutes."]}}